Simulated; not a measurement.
{"formula": "BaAg8S5", "space_group": "P2_1/m", "property": "band gap", "method": {"name": "HSE06, without phonons or spin–orbit coupling, but for the values that name the coupling", "program": "dft", "known_error": "In our tests on 80 compounds of Cu or Ag, HSE06 missed the measured gap by 0.35 eV on average, and was usually too narrow."}, "notes": ["Coordinates of k are in the reciprocal axes of the conventional cell."], "structure": {"cell": {"a": 7.863, "b": 17.432, "c": 9.006, "beta": 108.35}, "sites": [["Ag", "2a", 0, 0, 0], ["Ag", "2d", 0.5, 0, 0.5], ["Ag", "4f", 0.0654, 0.1614, 0.8733], ["Ag", "4f", 0.0628, 0.0047, 0.3525], ["Ag", "4f", 0.1115, 0.1608, 0.543], ["Ag", "4f", 0.1228, 0.1627, 0.221], ["Ag", "4f", 0.2464, 0.5979, 0.9219], ["Ag", "4f", 0.3141, 0.0477, 0.7859], ["Ag", "4f", 0.3691, 0.0479, 0.15], ["Ba", "2e", 0.5707, 0.25, 0.7499], ["Ba", "2e", 0.6079, 0.25, 0.2899], ["S", "2e", 0.8868, 0.25, 0.0708], ["S", "2e", 0.9155, 0.25, 0.6247], ["S", "4f", 0.2195, 0.5707, 0.638], ["S", "4f", 0.2279, 0.5736, 0.2015], ["S", "4f", 0.3756, 0.135, 0.4569], ["S", "4f", 0.404, 0.1512, 0.975]], "relaxed_in": "r²SCAN", "starting_structure": "a measured one from the Crystallography Open Database"}, "values": {"band_gap_eV": 1.32, "gap_type": "indirect", "valence_top_at": "zone-boundary point k = (0, 0, 0.5)", "conduction_bottom_at": "Γ", "least_direct_gap_eV": 1.76, "least_direct_gap_at": "Γ", "band_gap_with_spin_orbit_eV": 1.32}, "ground_state": {"method": "r²SCAN", "program": "dft", "energy_above_hull_meV_per_atom": 0, "band_gap_eV": 0.84, "magnetic_order": "none"}, "notes_on_the_results": {"notes": ["Spin–orbit coupling doesn't change the gap in r²SCAN on this structure, and so is taken not to change HSE06's."]}, "run_times": {"this_property": ["HSE06 single point with band energies (56 atoms, 6 k-points, bands at 2 k-points): 65 s on 32 vCPUs (AMD EPYC).", "HSE06 single point (56 atoms, 6 k-points): 55 s on 32 vCPUs (AMD EPYC).", "r²SCAN+SOC single point with band energies (56 atoms, 12 k-points, with a search for the band edges over many further k-points): 3.6 min on 16 vCPUs (Intel Xeon).", "Together these used 2.0 vCPU-hours.", "Of these, the runs added for a study of the band edges with spin–orbit coupling (methods run: r²SCAN+SOC) used 58 vCPU-minutes.", "A calculation may also rest on runs that weren't added for it."]}}